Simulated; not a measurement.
{"formula": "MoS2Br12", "space_group": "C2/m", "property": "magnetic ground state among collinear orders", "method": {"name": "r²SCAN+U+rVV10 (U = 2.7 eV on Mo)", "program": "dft", "known_error": "On oxides and halides with a U in our tests, it told rightly whether a magnet has a net moment or is an antiferromagnet in 158 of 184, missed measured ordered moments by 0.3 μB on average, and gave an order to 10 of 11 that really have none. Its competing phases and elements may have used any of our builds. Put on one zero, their energies agreed within 0.13 meV per atom in nine of ten, but about one magnetic run in fifty ended in another state."}, "notes": ["The moments are spins alone, and a site's is that within a sphere whose radius is about 0.4 of its atom's shortest bond. That holds only a third to three quarters of a 4d or 5d ion's spin.", "A label such as Br3 counts that element's sites, in the structure's order.", "With a U, an order of the d orbitals can distort a crystal far more than it really does."], "caution": "Some of these results are doubtful; see the notes after them.", "structure": {"cell": {"a": 12.182, "b": 10.957, "c": 8.119, "beta": 93.8}, "sites": [["Mo", "2a", 0, 0, 0], ["S", "4i", 0.273, 0, 0.3093], ["Br", "4i", 0.2022, 0, 0.92], ["Br", "4i", 0.2411, 0, 0.5796], ["Br", "8j", 0.0551, 0.1621, 0.2132], ["Br", "8j", 0.1138, 0.3427, 0.7201]], "relaxed_in": "r²SCAN+U+rVV10 (U = 2.7 eV on Mo)", "starting_structure": "a calculated one, made by putting other elements into a structure from the Materials Project or the Crystallography Open Database and relaxing it with the learned potential PET-OMat"}, "values": {"magnetic_order": "antiferromagnetic", "kind_of_order_is_decided_in_this_method": false, "net_moment_μB_per_formula_unit": 0.0, "site_moments_μB": {"Mo": [1.6, -1.6], "Br3": [0.03, -0.03]}, "list_of_orders": [{"order": "the ground state's order (spins opposed in all of the Mo–Mo pairs at 8.12 Å and none at 8.19 Å)", "energy_meV_per_magnetic_atom": -0.6}, {"order": "spins opposed in all of the Mo–Mo pairs at 8.12 Å and half at 8.19 Å", "energy_meV_per_magnetic_atom": -0.4}, {"order": "spins opposed in all of the Mo–Mo pairs at 8.12 Å and all at 8.19 Å", "energy_meV_per_magnetic_atom": -0.2}, {"order": "parallel spins", "energy_meV_per_magnetic_atom": 0}]}, "ground_state": {"method": "r²SCAN+U+rVV10", "program": "dft", "energy_above_hull_meV_per_atom": 53}, "notes_on_the_results": {"notes": ["By their coarse meshes of k-points, the list's energies can be several meV off.", "The crystal's relaxation began in space group R-3m with 15 atoms in the primitive cell, and didn't keep that symmetry.", "The magnetic order is undecided, since the lowest states are too close to rank with confidence. One of them has a net moment of 2.0 μB per formula unit, and the values are for another. Spins are opposed in all of the Mo–Mo pairs at 8.12 Å and in none at 8.19 Å. The spins form alternating (001) layers, 8.1 Å apart. With its spins parallel, the net moment is 2.00 μB per formula unit, which counts the spin outside the spheres too. The spins lie 8.1 Å or more apart and hardly couple, so they would be paramagnetic at all but the lowest temperatures.", "This is the lowest state found from ten collinear starts. The list's distances and energies, per Mo, are from rougher runs with fewer k-points, on the structure relaxed from parallel spins. With the full k-points, and relaxed only where that promised a gain, this state lies 0.5 meV per Mo below parallel spins. Relaxing this order promised next to no gain, so its structure is the one to which the parallel start relaxed. The gap depends on the order: in r²SCAN+U+rVV10 and on the same k-points, another state, with a net moment of 2.0 μB per formula unit, has a gap that is 0.09 eV narrower. In the rougher runs, an opposed order at −0.2 meV per Mo has a gap in r²SCAN+U+rVV10 that is 0.17 eV wider than parallel spins'. The list leaves out further states, from +0.6 up.", "The electrons with a U may settle in several states, and this is the lowest that a search found in this cell. The orbitals with a U have less symmetry than the starting structure, and the atoms were free to follow. A run that starts from free atoms' orbitals, with high parallel spins, ends instead in another insulating state. That lies 9 meV per atom above the lowest state that a search of the orbitals finds, with both on a starting guess that a learned potential had relaxed and DFT hadn't.", "The gap in r²SCAN+U+rVV10 may be too narrow, but a U on Mo or W can also open a gap in a crystal that is really a metal."]}}